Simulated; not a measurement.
{"formula": "Mn6O5F7", "space_group": "P1", "property": "orbital make-up of the electronic states", "method": {"name": "r²SCAN+U (U = 1.7 eV on Mn), with Löwdin's projections of the states", "program": "our DFT code", "known_error": "In our tests on eleven compounds of Cr to Ni, VASP's U, which acts on other orbitals than our DFT code's, gave the d states 1 to 9 points more of the valence edge, in one made the lowest empty state another band's, and moved the d states' centre up by up to 0.4 eV and the anion's p down by up to 0.6 in the five where those were compared, while another choice of orbitals often changes a share by 10 to 60% of itself."}, "notes": ["Our DFT code projects the states on free atoms' orbitals, made orthogonal by Löwdin's method, and our own script averages over energy, so counts and shares are approximate.", "A shell's centre is the mean energy of the middle 80% of its filled states, over all its element's atoms, and its marks are the means around their 10% and 90% points. Its count includes its share of the bonds, so a formally empty shell has one too.", "What a shell has below the lowest energy that is counted, as in the 2s bands of N, O and F, is left out, so its count can be short.", "Energies are from the valence-band top, and states are counted down to −12 eV. A shell may have gaps between its marks, so its centre is a mean and needn't be a level. Weight in a distant band can pull a mark far out, and the centre too.", "The U lowers the filled states of the shell that it acts on and raises the empty ones, so these figures depend on its size.", "The shares of the highest filled and the lowest empty state are means over any states that are degenerate with them. Those within 0.3 eV can differ, since a flatter band nearby can outweigh that state.", "The rest of the states lies in shells that aren't named, such as most elements' outer s, or in no orbital, as between the atoms. Most metals' empty p shells aren't projected on, so their neighbours' counts and shares take in part of that weight.", "The remaining notes are on the crystal's structure and ground state.", "In our tests on five chlorides and bromides, the gap in r²SCAN with a U was up to 1.5 eV too narrow. We have tested no fluoride, whose gap may be several eV too narrow.", "r²SCAN+U can choose the wrong magnetic order, or give one to a crystal that really has none."], "caution": "The crystal's structure or ground state is in some doubt; see the notes after the results.", "values": {"filled_shells": {"Mn 3d": {"electrons_per_atom": 4.9, "centre_eV": -3.69, "lower_mark_eV": -6.4, "upper_mark_eV": -1.2}, "O 2p": {"electrons_per_atom": 5.1, "centre_eV": -3.29, "lower_mark_eV": -5.9, "upper_mark_eV": -1.1}, "F 2p": {"electrons_per_atom": 5.7, "centre_eV": -5.42, "lower_mark_eV": -7.0, "upper_mark_eV": -3.2}}, "shares_within_0.3_eV_of_the_valence_band_top_percent": {"Mn 3d": 53, "O 2p": 32, "F 2p": 10, "the rest": 6}, "shares_within_0.3_eV_of_the_conduction_band_bottom_percent": {"Mn 3d": 57, "O 2p": 25, "F 2p": 10, "the rest": 7}, "shares_of_the_highest_filled_state_percent": {"Mn 3d": 51, "O 2p": 37, "F 2p": 6, "the rest": 6}, "shares_of_the_lowest_empty_state_percent": {"Mn 3d": 60, "O 2p": 20, "F 2p": 11, "the rest": 9}}, "structure": {"cell": {"a": 4.698, "b": 5.669, "c": 7.814, "alpha": 84.42, "beta": 87.02, "gamma": 84.17}, "sites": [["Mn", "1a", 0, 0, 0], ["Mn", "1a", -0.003, 0.3452, 0.6641], ["Mn", "1a", 0.4819, 0.1805, 0.3456], ["Mn", "1a", 0.5199, 0.8401, 0.6408], ["Mn", "1a", 0.5419, 0.5403, 0.0088], ["Mn", "1a", 0.9999, 0.6743, 0.3196], ["O", "1a", 0.2918, 0.1316, 0.5642], ["O", "1a", 0.3013, 0.4669, 0.2355], ["O", "1a", 0.7083, 0.8893, 0.4254], ["O", "1a", 0.7169, 0.5586, 0.7547], ["O", "1a", 0.8382, 0.737, 0.0967], ["F", "1a", 0.1774, 0.2818, 0.8982], ["F", "1a", 0.1922, 0.6332, 0.5436], ["F", "1a", 0.2402, 0.9694, 0.2015], ["F", "1a", 0.2944, 0.8066, 0.8599], ["F", "1a", 0.7204, 0.2168, 0.1278], ["F", "1a", 0.7814, 0.0594, 0.7841], ["F", "1a", 0.7995, 0.3802, 0.4441]], "relaxed_in": "r²SCAN+U (U = 1.7 eV on Mn)", "starting_structure": "a calculated one from the Materials Project"}, "ground_state": {"method": "r²SCAN+U", "program": "our DFT code", "energy_above_hull_meV_per_atom": 53, "magnetic_order": "antiferromagnetic"}, "notes_on_the_results": {"notes": ["The remaining notes are on the crystal's structure and ground state.", "Another structure of this formula, one from the Materials Project in space group C2, lies 16 meV per atom below the crystal.", "The electrons with a U may settle in several states, and this is the lowest that a search found in this cell."]}, "run_times": {"this_property": ["Our DFT code, r²SCAN+U single point with density of states (36 atoms, 90 k-points, 480-point k-mesh for the density of states, spin-polarised): 9.3 min on 16 vCPUs (Intel Xeon)."]}}